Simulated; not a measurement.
{"formula": "KAuCl2", "space_group": "R-3m", "property": "Mössbauer parameters", "of": {"nucleus": "197Au"}, "method": {"name": "r²SCAN+rVV10", "program": "dft", "known_error": "Those of linear gold(I) were 11 to 38% too small, and those of square-planar gold(III) up to 1.9 mm/s off, most of all where the measured one is near zero."}, "notes": ["Spin–orbit coupling is left out, which can move the gradients at and beside Au. In our tests it moved some heavy elements' by next to nothing, and Bi's in Bi₂Se₃ by over half.", "The remaining notes are on the crystal's structure and ground state.", "In our tests on compounds of Rh, Ir, Pd, Pt or Au with oxygen or a halogen, the gap in r²SCAN+rVV10 was typically 30 to 50% narrower than HSE06's, which may itself be too wide.", "With spin–orbit coupling a gap in r²SCAN+rVV10 is usually too narrow, so it needn't be nearer the real one than the gap without."], "structure": {"cell": {"a": 4.718, "c": 22.251}, "sites": [["K", "3a", 0, 0, 0], ["Au", "3b", 0, 0, 0.5], ["Cl", "6c", 0, 0, 0.398]], "relaxed_in": "r²SCAN+rVV10", "starting_structure": "a calculated one from the Open Quantum Materials Database"}, "values": {"sites": {"Au": {"isomer_shift_mm_per_s": null, "quadrupole_splitting_mm_per_s": -4.07, "Vzz_1e21_V_per_m2": -38.4, "asymmetry": 0, "Vzz_axis": "along c (towards a neighbouring Cl)"}}}, "ground_state": {"method": "r²SCAN+rVV10", "program": "dft", "energy_above_hull_meV_per_atom": 122, "magnetic_order": "none"}, "notes_on_the_results": {"notes": ["The parameters are for atoms at rest. Velocities are for the γ ray of 77.3 keV. The splitting has the sign of eQVzz, for the ground level's tabulated quadrupole moment Q of +547 mb (Stone, IAEA, INDC(NDS)-0833, 2021).", "At Au the isomer shift comes out as +0.34 mm/s.", "By Löwdin's projections in the DFT code, Au's d orbitals hold 9.70 electrons, and dxy + dx²−y² − (dxz + dyz)/2 − dz² is +0.28, with z along the axis of Vzz. These counts move charge from anions to cations, so they compare only between sites with like neighbours, and to about 0.03 electron. A positive imbalance makes Vzz more positive, but uneven p orbitals, which aren't counted, often outweigh it.", "The isomer shift is against a source in Pt, from the density at the nucleus by a straight line that is fitted to the measured shifts of 12 sites. It misses those by nearly a fifth of their range, so the shift isn't given as a value."]}, "run_times": {"this_property": ["r²SCAN+rVV10 single point with electric field gradients (4 atoms, 256 k-points): 10 s on 4 vCPUs (Intel Xeon).", "r²SCAN+rVV10 single point (4 atoms, 256 k-points): 9 s on 4 vCPUs (Intel Xeon).", "Together these used 76 vCPU-seconds."]}}